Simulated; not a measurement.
{"material": "amorphous As₄₃S₄₀Se₁₇", "nominal_atomic_percent": {"As": 43.0, "S": 40.0, "Se": 17.0}, "how_its_cells_were_made": "A learned potential (a NEP) cooled 6 melts of about 100 atoms (starting temperature 1200 K) at 0.7 K/ps, under 0.3 GPa, and another, PET-MAD, annealed them. VASP, in r²SCAN+rVV10 without spin, then relaxed each glass's atoms and volume at 0 K. The melts were cooled under a load, which was chosen to bring six trial glasses near their measured densities. So fast a quench leaves more disorder than a real glass has, and the composition may really crystallise or unmix.", "cell": "Number 1 of 6. One cell's values scatter about the glass's.", "atoms_in_the_cell": {"As": 42, "S": 39, "Se": 17}, "structure": {"method": "A learned potential's quench, last relaxed in r²SCAN+rVV10 by our DFT code.", "cubic_cell_side_angstrom": 13.798, "positions_angstrom": {"As": [[3.12, 8.6, 10.35], [9.27, 8.08, 7.89], [0.56, 7.56, 2.49], [0.25, 4.93, 5.04], [2.21, 7.56, 6.34], [7.04, 0.11, 12.92], [10.15, 2.86, 7.5], [0.01, 7.3, 9.33], [5.21, 11.43, 11.28], [6.65, 3.58, 8.17], [4.51, 4.38, 11.14], [9.89, 5.8, 5.71], [12.54, 5.18, 13.25], [6.81, 10.55, 1.97], [4.98, 9.52, 5.8], [4.2, 12.82, 6.29], [6.31, 2.12, 6.15], [11.82, 9.42, 4.16], [1.97, 10.21, 0.66], [12.15, 0.88, 2.79], [13.37, 1.48, 6.13], [9.48, 6.45, 0.25], [5.99, 3.9, 3.28], [7.51, 13.27, 9.37], [10.14, 5.04, 2.17], [13.05, 2.99, 10.69], [7.6, 1.96, 9.87], [10.38, 10.93, 1.29], [11.89, 8.93, 9.67], [7.06, 7.28, 2.57], [1.86, 1.31, 7.13], [4.46, 1.96, 0.65], [8.94, 1.52, 1.37], [1.76, 4.33, 1.4], [12.79, 10.01, 12.58], [2.47, 12.96, 2.02], [11.9, 12.2, 6.07], [7.55, 11.76, 5.29], [6.53, 8.32, 11.7], [9.26, 1.16, 4.53], [1.24, 0.53, 10.67], [6.84, 6.63, 9.87]], "S": [[1.44, 2.72, 10.04], [4.15, 4.11, 1.35], [11.43, 8.32, 11.8], [13.25, 7.69, 4.47], [1.77, 5.78, 3.47], [5.26, 13.06, 9.72], [13.3, 3.07, 12.95], [6.74, 4.81, 11.24], [4.63, 3.08, 4.93], [9.82, 2.27, 9.68], [11.24, 11.56, 13.09], [3.34, 10.77, 6.73], [11.09, 1.04, 0.82], [11.03, 2.47, 4.01], [1.19, 7.77, 11.22], [3.81, 11.54, 0.82], [1.6, 5.92, 0.04], [10.24, 10.96, 6.63], [9.72, 0.78, 6.75], [10.03, 6.75, 3.65], [11.18, 7.23, 7.0], [11.92, 9.31, 1.81], [13.37, 10.89, 4.87], [12.51, 3.11, 7.43], [7.97, 13.28, 1.11], [5.45, 8.74, 1.97], [6.1, 9.76, 10.01], [5.66, 6.02, 3.89], [12.4, 5.02, 1.74], [8.2, 10.22, 3.75], [9.09, 6.59, 9.69], [8.03, 6.91, 6.35], [2.35, 13.74, 5.36], [12.75, 0.75, 10.55], [1.0, 8.73, 7.93], [6.75, 10.43, 6.95], [8.13, 2.11, 13.13], [8.39, 12.8, 11.41], [0.62, 12.03, 1.11]], "Se": [[1.81, 5.26, 6.91], [2.24, 1.07, 0.55], [4.62, 2.12, 12.02], [4.38, 3.4, 8.88], [5.37, 12.39, 4.19], [13.09, 10.9, 10.35], [4.48, 7.57, 7.2], [1.64, 13.2, 8.58], [8.02, 3.44, 5.03], [2.84, 10.93, 11.06], [4.28, 7.69, 12.31], [8.48, 9.64, 0.44], [7.17, 5.79, 0.63], [2.2, 9.25, 2.89], [10.86, 12.9, 3.85], [0.8, 2.71, 4.37], [10.17, 4.58, 12.73]]}}, "density": {"method": "The volume that VASP's r²SCAN+rVV10 gave after the learned potential's quench.", "known_error": "It was about 4% under the measured density in 32 chalcogenide glasses and films.", "g_per_cm3": 3.63}, "thermal_conductivity": {"method": "Calculated by the harmonic theory of Allen and Feldman, in r²SCAN+rVV10 without spin, by our plane-wave PAW DFT code. That relaxed the cell's atoms again at its volume, to 0.003 eV/Å, and found its force constants by perturbation theory, at 300 eV and Γ. They were interpolated to 4×4×4 wavevectors, with the long-ranged forces of the Born charges. A mode's diffusivity sums its couplings to the others by the heat flux, and we gave that sum's delta function a Gaussian's standard deviation of 0.51 meV, which is four spacings of the lower half of the modes. The modes have Bose–Einstein statistics, and the structure is frozen at every temperature. Anharmonicity, the long free paths of sound waves, any electrons' heat and a film's interfaces are left out.", "known_error": "It usually reads low, and it failed its check on changes. For about 35 chalcogenide glasses and films at room temperature, it gave a median of about 0.75 of the measured value, and 0.6 to 1.15 for eight in ten. Most bulk selenides read about 0.7, as did Ge₂Sb₂Te₅, the best-measured film, while one laboratory's films and two Te-rich glasses mostly read high. It followed the changes among bulk Ge–Ga–Se glasses, but among like tellurides it did worse than assuming none. Other temperatures are unchecked, and many such glasses soften or crystallise below 600 K.", "at_300_k_w_per_m_k": 0.179, "along_x_y_and_z_at_300_k_w_per_m_k": [0.172, 0.186, 0.179], "by_temperature_w_per_m_k": {"100 K": 0.154, "150 K": 0.167, "200 K": 0.173, "250 K": 0.177, "300 K": 0.179, "400 K": 0.181, "500 K": 0.182, "600 K": 0.183}}, "dielectric_response": {"method": "Perturbation theory in r²SCAN+rVV10 by our DFT code, on one shifted k-point, with the ions' part from the harmonic modes at Γ. One soft mode can dominate that part in a cell.", "known_error": "These weren't checked against measurements, and defect levels in a quenched cell's gap can inflate them. In 99 chalcogenide cells the electronic constant was a median 6% above that of a method in VASP, and the static one 9%.", "electronic_dielectric_constant": 7.55, "static_dielectric_constant": 14.4, "mean_born_charges_e": {"As": 1.85, "S": -1.41, "Se": -1.32}}, "run_times": ["r²SCAN+rVV10 relaxation, perturbation theory with a field and Allen–Feldman sums in our DFT code (98 atoms): 719 s on 16 vCPUs (AMD EPYC)."]}